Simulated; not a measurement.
{"formula": "WTe2", "space_group": "P6_3/mmc", "property": "point defect", "of": {"defect": "interstitial W"}, "method": {"name": "DD-RSH-CAM supercell at one k-point, with the atoms held where r²SCAN+rVV10 left them after a search in PBEsol, and corrected for its size", "program": "VASP 6.6.1, with our DFT code for the band gap and the permittivities, and pydefect 0.10.1 for the correction", "known_error": "This sort of defect wasn't checked systematically, but donors' levels deeper than 0.1 eV were 0.4 eV from measured ones on average, and anion vacancies' 0.2 eV."}, "notes": ["Charges from +4 to −4 were calculated, in a supercell of 54 atoms whose images lie 10.6 Å apart. There, at one mean-value k-point, away from Γ, VASP relaxed 38 defect structures with PBEsol, and then, with r²SCAN+rVV10, the best at each charge that the defect held. A relaxation stops, often at its first step in the second functional, once it is predicted to gain under 4 meV more in the first or 8 meV in the second, and that gain is counted. One that runs out of steps may have up to 50 meV left. The size correction (after Kumagai and Oba) uses a static permittivity of 8.3 to 18.5 by axis.", "VASP then ran DD-RSH-CAM on five of the defect's structures and on the perfect cell, with the atoms held. Those are the states that were stable in r²SCAN or might become so, with any other spin that lay lowest in PBEsol but that neither of the two could hold, and the hybrid hasn't tested any other charge. The valence-band top is the perfect cell's highest level, moved by r²SCAN's step from its k-point to the true top, and the gap of 1.2 eV is DD-RSH-CAM's by our DFT code. These values leave out spin–orbit coupling, which narrows the ground state's gap by 0.19 eV. DD-RSH-CAM's share of exact exchange falls from 100% at short range to 7% at long range, which is the inverse of the crystal's electronic permittivity, and is half way between at 0.4 Å. Where a band edge is made of d levels whose shell isn't full, DD-RSH-CAM's gap can be far too wide: by 1 to 3 eV in the monoxides from MnO to NiO (Liu et al., 2020, J. Phys.: Condens. Matter 32, 015502). In our tests it is 0.7 eV too wide in TiO₂, whose shell is empty, and in LiCoO₂, whose cobalt has no moment, it is 6.5 eV where HSE06 gives 4.2.", "Where W has a partly filled d or f shell, its levels are less sure, since its structures and spins come from semilocal functionals, and a hybrid too can misplace such a shell.", "Each charge's spin was chosen at a k-point that splits degenerate levels, and in PBEsol unless another came close there, so a higher one may be the true one. Only the nearest neighbours are listed, so longer bonds may be left out.", "The remaining notes are on the crystal's structure and ground state.", "A real form can lie above another if it is made at high pressure or temperature. DFT can also misrank two forms, as r²SCAN puts rutile above anatase, and hcp Co above bcc.", "Without spin–orbit coupling, a narrow gap in r²SCAN+rVV10 of a compound of Sb, Te, Hg or Tl can be too wide as well as too narrow.", "With spin–orbit coupling a gap in r²SCAN+rVV10 is usually too narrow, so it needn't be nearer the real one than the gap without."], "caution": "Some of these results are doubtful; see the notes after them.", "structure": {"cell": {"a": 3.539, "c": 14.212}, "sites": [["W", "2c", "1/3", "2/3", 0.25], ["Te", "4f", "1/3", "2/3", 0.6234]], "relaxed_in": "r²SCAN+rVV10", "starting_structure": "a calculated one from the Materials Project"}, "values": {"host_band_gap_eV": 1.2}, "ground_state": {"method": "r²SCAN+rVV10", "program": "our DFT code", "energy_above_hull_meV_per_atom": 30, "magnetic_order": "none"}, "notes_on_the_results": {"notes": ["As the Fermi level rises through the gap, the defect's charge seems to go from +1 to −1. (+1/−1) isn't settled: at a charge of 0, a further electron may well be held like the one before it, but this method can't show by how much. Whatever that state's energy, the charges +1 and −1 cross 0.79 eV above the valence-band top and 0.41 eV below the conduction-band bottom, so the donor level is at least that deep. The charge of −1 may not be stable at all, since the state at a charge of 0 may lie lower.", "Counting from the valence-band top, the study from r²SCAN+rVV10's energies, in HSE06's gap of 1.2 eV, has (+1/−1) unsettled at 0.77 eV. Not all of that study's levels are settled.", "At a charge of +1, with one unpaired electron and 66% of the atoms' spin on four W, it has 3 W at 2.60 to 2.85 Å and 6 Te at 2.68 to 2.88 Å, and one W atom has moved 1.6 Å away from it. At a charge of −1, with one unpaired electron and 51% of the atoms' spin on three W, it has 3 W at 2.58 to 2.83 Å and 6 Te at 2.69 to 2.87 Å, and one W atom has moved 1.7 Å away from it.", "These further numbers aren't settled. By DD-RSH-CAM's own states, at +2, +1, 0, −1 and −2, (+1/0) lies 0.31 eV inside the conduction band.", "The remaining notes are on the crystal's structure and ground state.", "The crystal lies 30 meV per atom above another structure of this formula, one from the Materials Project in space group Pmn2_1."]}, "run_times": {"this_property": ["Our DFT code, r²SCAN DFPT permittivity and Born charges with their ground state (6 atoms, 243 k-points, further k-points of its own for the field's response): 17 s on 16 vCPUs (AMD EPYC).", "Our DFT code, RPA@r²SCAN dielectric matrix at one q-point with its ground state (6 atoms, 9 k-points, 643 empty bands, 150 eV screening cutoff): 9 s on 16 vCPUs (AMD EPYC).", "Our DFT code, DD-RSH-CAM single point (6 atoms, 128 k-points): 32 s on 16 vCPUs (AMD EPYC).", "Our DFT code, DD-RSH-CAM's screened stand-in single point with band energies (6 atoms, 128 k-points, bands at 2 k-points): 47 s on 16 vCPUs (AMD EPYC).", "Our DFT code, r²SCAN single point, 2 runs (6 atoms): 4 s (98 k-points) and 4 s (363 k-points) on 4 vCPUs (AMD EPYC 9R45).", "Our DFT code, r²SCAN single point with band energies, 4 runs (6 atoms): from 4 s (98 k-points, bands at 24 k-points) to 9 s (128 k-points, bands at 4 k-points) on 4 vCPUs, summing to 25 s.", "Our DFT code, HSE06 single point with band energies (6 atoms, 128 k-points, bands at 2 k-points): 77 s on 16 vCPUs (Intel Xeon).", "Our DFT code, r²SCAN DFPT Γ-point phonons, permittivity and Born charges with their ground state (6 atoms, 243 k-points, further k-points of its own for the field's response): 71 s on 4 vCPUs (AMD EPYC 9R45).", "pydefect, finite-size charge corrections, 46 runs: 2 to 4 s each on 4 vCPUs (Intel Xeon), summing to 1.7 min.", "Its runs, timed or not, include those on the perfect crystal, and the semilocal search for the defect's structures."]}}